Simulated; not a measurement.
{"formula": "La2Pt3Zn6", "space_group": "P-62m", "property": "plasma frequency and Fermi velocity", "method": {"name": "r²SCAN", "program": "The DFT code and BoltzTraP2 26.3.1", "known_error": "In our tests on 28 metals, its plasma frequencies missed the measured ones by 13% in the median and were mostly too high, most of all in the magnets Fe and FeSn, at 1.7 and 2.6 times the measured."}, "notes": ["BoltzTraP2 interpolated the bands from 561 irreducible k-points. The sums over the Fermi surface are at 300 K, without spin–orbit coupling. The plasma frequency is Drude's, unscreened. All electrons are taken to have one mean free path λ, which isn't calculated. Correlations that make electrons heavier are left out."], "structure": {"cell": {"a": 7.766, "c": 4.02}, "sites": [["La", "2c", "1/3", "2/3", 0], ["Pt", "3g", 0.3915, 0, 0.5], ["Zn", "3f", 0.187, 0, 0], ["Zn", "3g", 0.7244, 0, 0.5]], "relaxed_in": "r²SCAN", "starting_structure": "a calculated one from the Alexandria database"}, "values": {"plasma_frequency_eV": 4.01, "rms_fermi_velocity_1e5_m_per_s": 5.4, "resistivity_times_mean_free_path_1e-16_ohm_m2": 17.8, "lowest_plasma_frequency_eV": 3.45, "highest_plasma_frequency_eV": 4.94, "resistivity_times_mean_free_path_along_best_axis_1e-16_ohm_m2": 11.3, "resistivity_times_mean_free_path_along_worst_axis_1e-16_ohm_m2": 24.9}, "ground_state": {"method": "r²SCAN", "program": "dft", "energy_above_hull_meV_per_atom": 55, "magnetic_order": "none"}, "notes_on_the_results": {"notes": ["The plasma frequency is 3.45 eV in the ab plane and 4.94 along c, with a root mean square of 4.01. On their own k-mesh, these sums have 0.40 states per eV and atom at the Fermi level.", "The resistivity times λ is 24.9 × 10⁻¹⁶ Ω m² in the ab plane and 11.3 along c, with a harmonic mean of 17.8."]}, "run_times": {"this_property": ["r²SCAN single point with band energies (11 atoms, 250 k-points, bands at 49 k-points): 30 s on 4 vCPUs (AMD EPYC).", "r²SCAN single point with band energies, 6 runs (11 atoms, 250 k-points): from 15 s (bands at 108 k-points) to 36 s (bands at 320 k-points) on 16 vCPUs, summing to 2.8 min.", "BoltzTraP2, band interpolation and Boltzmann transport, 4 runs (11 atoms, 7 bands): from 5 s (228 irreducible k-points) to 7 s (108 irreducible k-points) on 4 vCPUs (AMD EPYC), summing to 25 s.", "Together these used 48 vCPU-minutes."]}}